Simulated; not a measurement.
{"formula": "La2Zr2O7", "space_group": "Fd-3m", "property": "a calculation that gave no result", "of": "relaxed structure and ground state", "method": {"name": "AM05", "program": "VASP 6.6.1", "in_general": "The crystal is relaxed with density functional theory in VASP, a plane-wave PAW code, using AM05, a GGA functional, with spin. DFT starts from a learned potential's guess (PET-MAD or PET-OMat) where that lies near the starting structure, and from the starting structure too where the guess goes far. A few collinear magnetic orders are tried wherever a moment survives, and the relaxation keeps the starting symmetry unless such an order lowers it. All this is at 0 K, for perfectly ordered crystals, without zero-point energy, spin–orbit coupling, a Hubbard U or long-range dispersion forces. VASP gives the energies, forces and stresses, and our own optimiser moves the atoms and the cell, with the stress corrected for the finite cutoff."}, "notes": ["Its times may leave out other runs that it had begun."], "structure": {"relaxed_in": null, "starting_structure": "a measured one from the Crystallography Open Database", "before_relaxation": {"space_group": "Fd-3m", "origin_choice": 2, "cell": {"a": 10.786}, "sites": [["La", "16c", 0, 0, 0], ["Zr", "16d", 0.5, 0.5, 0.5], ["O", "8a", 0.125, 0.125, 0.125], ["O", "48f", 0.42, 0.125, 0.125]]}}, "notes_on_the_results": {"notes": ["The electrons did not reach self-consistency."]}, "run_times": {"this_calculation": ["VASP, AM05 single point, with its SCF unconverged, 2 runs (22 atoms, 16 k-points, spin-polarised, light settings): 14 to 16 min each on 32 vCPUs (AMD EPYC).", "VASP, check of an input that wasn't run, unfinished: 1 s on 32 vCPUs (AMD EPYC).", "Together these used 16 vCPU-hours."]}}